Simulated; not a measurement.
{"formula": "FeCo2RhN", "space_group": "P4/mmm", "property": "plasma frequency and Fermi velocity", "method": {"name": "r²SCAN", "program": "The DFT code and BoltzTraP2 26.3.1", "known_error": "In our tests on 28 metals, its plasma frequencies missed the measured ones by 13% in the median and were mostly too high, most of all in the magnets Fe and FeSn, at 1.7 and 2.6 times the measured."}, "notes": ["BoltzTraP2 interpolated the bands from 840 irreducible k-points. The sums over the Fermi surface are at 300 K, without spin–orbit coupling. The plasma frequency is Drude's, unscreened. All electrons are taken to have one mean free path λ, which isn't calculated. Correlations that make electrons heavier are left out.", "These are the figures of the magnetic order that is given, and can change much with that order.", "The remaining notes are on the crystal's structure and ground state.", "r²SCAN can give a metal moments that are too large, or that the real one lacks, and can choose the wrong order."], "caution": "The crystal's structure or ground state is in some doubt; see the notes after the results.", "structure": {"cell": {"a": 3.743, "c": 3.878}, "sites": [["Fe", "1a", 0, 0, 0], ["Co", "2e", 0, 0.5, 0.5], ["Rh", "1c", 0.5, 0.5, 0], ["N", "1b", 0, 0, 0.5]], "relaxed_in": "r²SCAN", "starting_structure": "a calculated one from the Alexandria database"}, "values": {"plasma_frequency_eV": 3.75, "rms_fermi_velocity_1e5_m_per_s": 3.18, "resistivity_times_mean_free_path_1e-16_ohm_m2": 12.4, "lowest_plasma_frequency_eV": 3.6, "highest_plasma_frequency_eV": 4.03, "resistivity_times_mean_free_path_along_best_axis_1e-16_ohm_m2": 10.6, "resistivity_times_mean_free_path_along_worst_axis_1e-16_ohm_m2": 13.5, "spin_polarisation_of_current_percent": -10}, "ground_state": {"method": "r²SCAN", "program": "dft", "energy_above_hull_meV_per_atom": 56, "magnetic_order": "ferromagnetic"}, "notes_on_the_results": {"notes": ["The plasma frequency is 3.60 eV in the ab plane and 4.03 along c, with a root mean square of 3.75.", "The resistivity times λ is 13.5 × 10⁻¹⁶ Ω m² in the ab plane and 10.6 along c, with a harmonic mean of 12.4.", "The mean plasma frequency is 2.51 eV for the majority spin and 2.78 eV for the minority spin, which add in squares. In these sums the two spins have 0.08 and 0.49 states per eV and atom, with root-mean-square velocities of 5.61 and 2.56 × 10⁵ m/s. With one relaxation time, the current's spin polarisation is 10%, in favour of the minority spin.", "The remaining notes are on the crystal's structure and ground state.", "The ground state leaves out spin–orbit coupling, which is strong on Rh, and can change or remove the moments, and with them the order and any gap."]}, "run_times": {"this_property": ["r²SCAN single point with band energies (5 atoms, 1,568 k-points, bands at 135 k-points, spin-polarised): 21 s on 4 vCPUs (AMD EPYC).", "r²SCAN single point with band energies, 4 runs (5 atoms, 1,568 k-points, spin-polarised): from 8 s to 14 s (both of those: bands at 320 k-points) on 16 vCPUs (AMD EPYC), summing to 47 s.", "BoltzTraP2, band interpolation and Boltzmann transport, 3 runs (5 atoms, 9 bands): from 12 s (135 irreducible k-points) to 13 s (840 irreducible k-points) on 4 vCPUs (AMD EPYC), summing to 37 s.", "Together these used 16 vCPU-minutes."]}}